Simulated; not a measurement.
{"formula": "CdS", "space_group": "Fm-3m", "property": "point defect", "of": {"defect": "interstitial Cd"}, "method": {"name": "HSE06 supercell at one k-point, with the atoms held where r²SCAN left them after a search in PBEsol, and corrected for its size", "program": "VASP 6.6.1, with our DFT code for the band gap and the permittivities, and pydefect 0.10.1 for the correction"}, "notes": ["Charges from +2 to 0 were calculated, in a supercell of 54 atoms whose images lie 11.6 Å apart. There, at one mean-value k-point, away from Γ, VASP relaxed four defect structures with PBEsol, and then, with r²SCAN, the best at each charge that the defect held. A relaxation stops, often at its first step in the second functional, once it is predicted to gain under 4 meV more in the first or 8 meV in the second, and that gain is counted. One that runs out of steps may have up to 50 meV left. The size correction (after Kumagai and Oba) uses a static permittivity of 29.", "Only the nearest neighbours are listed, so longer bonds may be left out.", "A shallow level's depth isn't the hybrid's own, since the model takes its mass and permittivity from the study in r²SCAN.", "The remaining notes are on the crystal's structure and ground state.", "A real form can lie above another if it is made at high pressure or temperature. DFT can also misrank two forms, as r²SCAN puts rutile above anatase, and hcp Co above bcc."], "caution": "Some of these results are doubtful; see the notes after them.", "values": {"host_band_gap_eV": 1.24, "stable_charges": [2, 1, 0], "further_charges_may_be_stable": true, "transition_levels": [{"charges": "+2/+1", "above_valence_band_eV": 1.22, "below_conduction_band_eV": 0.01, "kind": "shallow donor"}, {"charges": "+1/0", "above_valence_band_eV": 1.24, "below_conduction_band_eV": 0.0, "kind": "shallow donor"}]}, "structure": {"cell": {"a": 5.453}, "sites": [["Cd", "4a", 0, 0, 0], ["S", "4b", 0.5, 0.5, 0.5]], "relaxed_in": "r²SCAN", "starting_structure": "a calculated one from the Materials Project"}, "ground_state": {"method": "r²SCAN", "program": "our DFT code", "energy_above_hull_meV_per_atom": 80, "magnetic_order": "none"}, "notes_on_the_results": {"notes": ["VASP then ran HSE06 on two of the defect's structures and on the perfect cell, with the atoms held. Those are the states that were stable in r²SCAN or might become so, and the hybrid hasn't tested any other charge. The valence-band top is the perfect cell's highest level, moved by r²SCAN's step from its k-point to the true top, and the gap of 1.2 eV is HSE06's by our DFT code.", "As the Fermi level rises through the gap, the defect's charge goes from +2 to +1, then 0. (+2/+1) is shallow: no deeper state of its electron was found, and a hydrogen-like model with a calculated band mass of 0.23 free-electron masses binds it by roughly 0.015 eV. (+1/0) is shallow: no deeper state of its electron was found, and a hydrogen-like model with a calculated band mass of 0.23 free-electron masses binds it by under 0.01 eV. No negative state was found to be stable in the gap.", "Counting from the valence-band top, the study from r²SCAN's energies, in the same gap, has (+2/+1) shallow, about 0.015 eV from the conduction-band bottom by a hydrogen-like model; (+1/0) shallow, under 0.01 eV from the conduction-band bottom by a hydrogen-like model.", "At a charge of +2, it has 4 S at 2.44 to 2.58 Å and 3 Cd at 2.77 to 2.89 Å, and 2 Cd atoms have moved 0.6 to 0.7 Å away from it.", "In HSE06 some of the charge is in a band at a charge of +1, so that state is left out.", "No run was made at a negative charge, since the search stops where PBEsol shows no level of the defect's own for more electrons, so such a state isn't ruled out.", "These further numbers aren't settled. A state at a charge of +1 isn't counted, since some of the charge is in a band. If it is counted, then by HSE06's own states, at +2 and +1, (+2/+1) lies 0.68 eV inside the conduction band. The energy of so spread an electron depends on the cell. At its one k-point, the perfect crystal's lowest empty level lies 0.96 eV above the conduction-band bottom, and the electron gains up to 0.12 eV by exchange with itself.", "The remaining notes are on the crystal's structure and ground state.", "The crystal lies 80 meV per atom above another structure of this formula, a measured one (COD 1011054) in space group P6_3mc.", "At its size, the gap in r²SCAN is typically 20 to 40% too narrow, by our tests, and can be under half the real one."], "on_the_method": {"known_error": "This sort of defect wasn't checked systematically, but donors' levels deeper than 0.1 eV were 0.3 eV from measured ones on average, and anion vacancies' 0.5 eV."}}, "run_times": {"this_property": ["Our DFT code, r²SCAN single point (2 atoms, 6×6×6 k-mesh): 4 s on 4 vCPUs (Intel Xeon Platinum 8259CL).", "Our DFT code, HSE06 single point with band energies (2 atoms, 7×7×7 k-mesh, bands at 3 k-points): 32 s on 16 vCPUs (AMD EPYC).", "Our DFT code, r²SCAN single point with band energies (2 atoms, 432 k-points, bands at 4 k-points): 4 s on 4 vCPUs (AMD EPYC).", "Our DFT code, r²SCAN DFPT Γ-point phonons, permittivity and Born charges with their ground state (2 atoms, 7×7×7 k-mesh, further k-points of its own for the field's response): 11 s on 4 vCPUs (AMD EPYC).", "pydefect, finite-size charge corrections, 6 runs: 2 to 3 s each on 4 vCPUs (AMD EPYC), summing to 13 s.", "Its runs, timed or not, include those on the perfect crystal, and the semilocal search for the defect's structures."]}}